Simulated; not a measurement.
{"formula": "Ca3ScAl8", "space_group": "R3m", "property": "relaxed structure and formation energy", "method": {"name": "r²SCAN", "program": "dft", "known_error": "On alloys and other crystals with few anions or none in our tests, it missed measured formation enthalpies by 0.05 eV per atom and volumes by 1.5% on average. Its competing phases and elements may have used one too. Put on one zero, their energies agreed within 0.13 meV per atom in nine of ten, but about one magnetic run in fifty ended in another state."}, "notes": ["A learned potential took the relaxation's first steps, and DFT finished it. No distortion of lower symmetry was looked for, except any that an order of spins or orbitals brings, so the crystal may be unstable against one.", "The hull is built from a list of measured and predicted phases of these elements, in the same method. Most of those were relaxed by a learned potential and then loosely by DFT, which in a few left the potential's cell as it was.", "In our tests the cohesive energies of 22 transition metals missed by 0.4 eV per atom on average, and a compound carries its elements' errors in proportion.", "The states at the Fermi level are averaged over about 0.1 eV.", "A label such as Ca1 counts that element's sites, in the structure's order.", "The formation energy is relative to fcc Ca, hcp Sc (ferromagnetic in r²SCAN, unlike the real metal; the moments lower that metal by about 40 meV per Sc atom) and fcc Al.", "Our list of phases has no other structure of this formula, so none was compared."], "structure": {"cell": {"a": 5.566, "c": 27.252}, "sites": [["Ca", "3a", 0, 0, 0], ["Ca", "3a", 0, 0, 0.1253], ["Ca", "3a", 0, 0, 0.5008], ["Sc", "3a", 0, 0, 0.6256], ["Al", "3a", 0, 0, 0.3127], ["Al", "3a", 0, 0, 0.8128], ["Al", "9b", 0.1661, 0.8339, 0.8982], ["Al", "9b", 0.168, 0.832, 0.3941]], "relaxed_in": "r²SCAN", "before_relaxation": {"source": "a calculated one from the Alexandria database", "space_group": "R3m", "cell": {"a": 5.573, "c": 27.484}, "sites": [["Ca", "3a", 0, 0, 0], ["Ca", "3a", 0, 0, 0.1258], ["Ca", "3a", 0, 0, 0.5016], ["Sc", "3a", 0, 0, 0.6263], ["Al", "3a", 0, 0, 0.313], ["Al", "3a", 0, 0, 0.8134], ["Al", "9b", 0.166, 0.834, 0.8986], ["Al", "9b", 0.1681, 0.8319, 0.3947]]}}, "values": {"formation_energy_eV_per_atom": -0.377, "energy_above_hull_meV_per_atom": 27, "cohesive_energy_eV_per_atom": 3.63, "band_gap_eV": 0.0, "states_at_fermi_level_per_eV_per_atom": 0.43, "unenhanced_sommerfeld_coefficient_mJ_per_K2_per_mol_of_atoms": 1.01, "density_g_per_cm3": 2.6, "volume_Å3_per_atom": 20.31, "magnetic_order": "none", "dimensions_of_bonding": 3, "is_polar": true, "nearest_neighbours_Å": {"Al–Al": 2.74, "Ca–Al": 3.2, "Sc–Al": 3.2}, "neighbours": {"Ca1": "12 Al (3 at 3.20, 6 at 3.24 and 3 at 3.26 Å), 3 Sc at 3.40 Å and 1 Ca at 3.41 Å", "Ca2": "12 Al (3 at 3.26, 6 at 3.29 and 3 at 3.31 Å) and 4 Ca at 3.41 Å", "Ca3": "12 Al (3 at 3.27, 6 at 3.29 and 3 at 3.33 Å), 1 Sc at 3.40 Å and 3 Ca at 3.41 Å", "Sc": "12 Al (3 at 3.20, 6 at 3.24 and 3 at 3.26 Å) and 4 Ca at 3.40 Å", "Al1": "6 Al (3 at 2.74 and 3 at 2.75 Å), 3 Sc at 3.26 Å and 3 Ca at 3.26 Å [icosahedron]", "Al2": "6 Al at 2.82 Å and 6 Ca (3 at 3.26 and 3 at 3.27 Å) [icosahedron]", "Al3": "6 Al at 2.74 to 2.82 Å, 4 Ca (1 at 3.20, 2 at 3.29 and 1 at 3.31 Å) and 2 Sc at 3.24 Å [icosahedron]", "Al4": "6 Al at 2.75 to 2.82 Å, 1 Sc at 3.20 Å and 5 Ca (2 at 3.24, 2 at 3.29 and 1 at 3.33 Å) [icosahedron]"}, "lowest_mixture_of_other_formulas": [{"formula": "CaAl2", "space_group": "Fd-3m", "share_of_atoms": 0.75, "formation_energy_eV_per_atom": -0.363, "structure_is_from": "the Materials Project"}, {"formula": "ScAl2", "space_group": "Fd-3m", "share_of_atoms": 0.25, "formation_energy_eV_per_atom": -0.53, "structure_is_from": "the Materials Project"}], "energy_above_that_mixture_meV_per_atom": 27}, "notes_on_the_results": {"notes": ["The relaxed crystal is itself among the listed phases, one from Alexandria.", "No lower state came from starting with parallel or opposed spins."]}, "run_times": {"relaxation_and_ground_state": ["The learned potential PET-MAD, first guess at the structure, which DFT may not use (12 atoms): 13 s on 4 vCPUs (AMD EPYC).", "r²SCAN single point, 6 runs (12 atoms): from 10 s (200 k-points, light settings) to 23 s (196 k-points, spin-polarised, light settings) on 4 vCPUs (AMD EPYC), summing to 94 s.", "r²SCAN single point, 3 runs (24 atoms, spin-polarised, light settings): from 12 s (98 k-points) to 24 s (100 k-points) on 16 vCPUs (AMD EPYC), summing to 56 s.", "r²SCAN relaxation, 2 runs (12 atoms, 4 steps): 11 s (196 k-points) and 12 s (392 k-points) on 16 vCPUs (AMD EPYC).", "r²SCAN single point with band energies (12 atoms, 196 k-points, bands at 98 k-points): 12 s on 16 vCPUs (AMD EPYC).", "Together these used 31 vCPU-minutes."]}}